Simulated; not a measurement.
{"formula": "Ca2MgN2", "space_group": "P2_1/c", "property": "large polarons", "method": {"name": "r²SCAN, by Fröhlich's model and Feynman's solution of it, from the band masses, the Born charges and the vibrations at Γ", "program": "dft", "known_error": "In our tests on six simple semiconductors and halides, the electrons' coupling lay within 20% of the value that follows from measurements in five (listed by Devreese, arXiv:cond-mat/0004497) and was half of it in CuCl (whose measured phonon we took from memory), and holes, edges of d or f bands and compounds of Pb, Bi or Po weren't tested."}, "notes": ["Masses are in electron masses, at the polar phonons' energy from each band edge, and α is the Fröhlich coupling. The model leaves out short-range forces, which can trap a carrier whatever its α.", "The remaining notes are on the crystal's structure and ground state.", "The gap in r²SCAN is typically 20 to 30% too narrow, by our tests."], "structure": {"cell": {"a": 6.273, "b": 8.143, "c": 6.187, "beta": 97.3}, "sites": [["Ca", "4e", 0.0682, 0.1326, 0.1973], ["Ca", "4e", 0.3343, 0.6326, 0.9464], ["Mg", "4e", 0.3732, 0.1132, 0.8865], ["N", "4e", 0.2715, 0.5938, 0.558], ["N", "4e", 0.2793, 0.1577, 0.5504]], "relaxed_in": "r²SCAN", "starting_structure": "a calculated one from the Materials Project"}, "values": {"electron_frohlich_coupling": 0.861, "electron_polaron_binding_meV": 57, "electron_polaron_mass_m_e": 0.36, "hole_frohlich_coupling": 2.09, "hole_polaron_binding_meV": 139, "hole_polaron_mass_m_e": 2.8, "mean_longitudinal_polar_phonon_meV": 65}, "ground_state": {"method": "r²SCAN", "program": "dft", "energy_above_hull_meV_per_atom": 61, "magnetic_order": "none"}, "notes_on_the_results": {"notes": ["ε∞ is 5.45 and ε₀ is 13.1, and 1/ε∞ − 1/ε₀, as a mean over directions, is 0.107. The longitudinal polar modes that screen most lie between 49 and 73 meV.", "Electrons, at Γ: the conductivity mass is 0.31, and α uses ⟨√m⟩² = 0.30. Summed over the polar modes, α is 0.86, and with a mean phonon of 65 meV the length √(ħ/2mω) is 13.9 Å. The polaron is bound by 56.6 meV, and its mass is 0.36.", "Holes, at Γ: the conductivity mass is 1.5, and α uses ⟨√m⟩² = 1.8. Summed over the polar modes, α is 2.09, and with a mean phonon of 65 meV the length √(ħ/2mω) is 5.7 Å. That is only a few atomic spacings, so the model's values are rough, and the carrier may well trap itself and hop. The polaron is bound by 139 meV, and its mass is 2.8. With the band's anisotropy, the coupling adds to the polaron's mass, to first order, as α = 3.17 would in a round band. By direction and band, the masses run from about 0.38 to 5.2 or more, so one mass stands for them only roughly. The band is no ellipsoid, and by a rough estimate its warping could change the polaron's mass by a tenth to a fifth.", "Each band within 0.12 eV of an edge is calculated out to 0.4 Å⁻¹ from it, and interpolated smoothly between the calculated directions. The conductivity mass is from the carriers' mean squared speed in those bands, by Boltzmann's weights. Their kT is set to two fifths of the phonons' energy, so that a parabolic band's current would be carried at that energy.", "For the coupling and the range of masses, a band is taken as a parabola in each direction, which understates α and the polaron's mass where it flattens further out. Where it doesn't reach the phonons' energy, the parabola is fitted where it comes nearest to that, and is rough. In the coupling, a split-off band counts by its Boltzmann factor at 300 K, or is left out if it's over 0.04 eV away and flat in some direction. A polaron's mass is the conductivity mass times the factor that Feynman's whole solution gives for the ellipsoid that best fits its band."]}, "run_times": {"this_property": ["r²SCAN DFPT Γ-point phonons, permittivity and Born charges with their ground state (20 atoms, 60 k-points, further k-points of its own for the field's response): 2.0 min on 16 vCPUs (Intel Xeon).", "r²SCAN single point with band energies (20 atoms, 36 k-points, bands at 105 k-points): 9 s on 16 vCPUs (AMD EPYC).", "r²SCAN single point with band energies (20 atoms, 36 k-points, bands at 8 k-points): 21 s on 4 vCPUs (Intel Xeon).", "r²SCAN single point with band energies (20 atoms, 36 k-points, bands at 169 k-points): 84 s on 4 vCPUs (Intel Xeon).", "Together these used 41 vCPU-minutes."]}}